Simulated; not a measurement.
{"title": "Infrared bands before and after a step. First ligand exchange, on hydroxylated α-Al₂O₃(0001), with 15.3 bridging OH per nm²: HfI₄ binds at O–H and loses I as HI", "sort": "first ligand exchange", "process": "Steps of this sort occur in a precursor's half-cycle of atomic layer deposition. These molecules and this surface are one of many combinations that were calculated for comparison, and need not be a working process.", "equation": "O–H* + HfI₄ → O–HfI₃* + HI", "notation": "A star marks what is bound to the surface.", "surface": "hydroxylated α-Al₂O₃(0001), with 15.3 bridging OH per nm²", "molecules": ["HfI₄, hafnium tetraiodide", "HI, hydrogen iodide"], "series": [{"series": "on several surfaces: HfI₄ binds at X–H and loses I as HI", "what_changes": "the surface", "here": "hydroxylated α-Al₂O₃(0001), with 15.3 bridging OH per nm²"}, {"series": "on hydroxylated α-Al₂O₃(0001), with 15.3 bridging OH per nm²: MI₄ binds at O–H and loses I as HI", "what_changes": "the central atom M", "here": "Hf"}, {"series": "on hydroxylated α-Al₂O₃(0001), with 15.3 bridging OH per nm²: HfL₄ binds at O–H and loses L as HL", "what_changes": "the ligand L", "here": "I"}], "method": {"structures": "The slab was cut from the bulk crystal, with 4 Al–O₃–Al layers, of which the lowest is held. Each outer Al was replaced by three H. Its back is bare and relaxed. The cell has r²SCAN+rVV10's own lattice constants. A learned potential (or in a few steps a rule) proposed the step's product, and r²SCAN+rVV10 in our DFT code relaxed it and the surface before the step. Lower forms may exist. The periodic cell is 12.58 by 12.58 Å at 120°, with about 10 Å of vacuum along z. For this record each method relaxed all but the 35 held atoms again, in that same cell, by our quasi-Newton optimiser on VASP's forces, to 0.015 eV/Å unless a doubt says otherwise.", "dft": "Plane-wave PAW DFT in VASP 6.6.1, with a cutoff of 520 eV, the Γ point alone, Gaussian smearing of 0.01 eV, a dipole correction, and no spin unless a note says so. A value is r²SCAN+rVV10's unless it names another method.", "vibrations": "Each method's force constants are from central differences of its forces, at ±0.03 Å, or ±0.015 Å for an H on C, N, O, F or another H. Only the atoms whose positions are listed move: the added and the reacting groups, some other groups whose bond to H the step stretches, shortens or turns, and some of the atoms that hold them. The others are held in place, and atoms that a translation of the slab relates share their constants.", "bands": "A band gathers nearby modes with one assignment, and gives their summed intensity and their mean wavenumber, weighted by the intensities of r²SCAN+rVV10's modes. Another method's modes, and those with every moving H replaced by D, are matched by overlap, and left out where that is poor. Modes under 300 cm⁻¹ aren't given, nor the slab's own, nor most that are dark because like groups move out of phase. A band's coupling is the kinetic energy that the held neighbours would have as free masses, as a share of its own. It's stated from 4%, where the band is less sure, and the band is left out from 8%, or from 30% for a ligand's own motion. Some that are given still lie among the slab's own phonons, and would mix with them.", "assignments": "Our code makes the assignments, by each bond's share of the potential energy and the bends' kinetic energies. Shares are rough for bends, and for bonds in a ring or a bridge, so a name with a share under half is unsure too. “On” lists a group's bonded neighbours, and a dash says nothing of a bond's order. Symmetric and antisymmetric compare a bridge's bonds to like atoms, and otherwise the like bonds of the atom that is named first. A skeletal bend changes the directions of the named atom's bonds to heavy atoms. Its share is scaled down above 1100 cm⁻¹, where such motion is mostly recoil. A group is called hydrogen-bonded if its H points towards a C, N, O or F within 2.2 Å, and weakly so within 2.6 Å. Those limits are 2.3 and 2.9 Å for a heavier chalcogen or halogen, and 1.8 and 2.05 Å for a hydride. A force constant is the Cartesian one between the bond's two atoms, along the bond, and not a valence one.", "intensities": "An intensity is the usual double-harmonic one, per mole of cells, for only the named directions of the field. The normal one is from the slope of the whole cell's dipole, so it includes the slab's screening, and is that for a field in the vacuum. That slope is found from the forces in fields of ±0.1 V/Å in PBEsol, and otherwise from the displacements. The in-plane one sums both directions, from PBEsol's Born charges by perturbation theory, with no dipole correction. These are rough on so few k-points, and what their sum misses zero by is taken off the slab's own heavy atoms. ", "anharmonicity": "“With anharmonicity” is an estimate for stretches of H, which takes each bond as a Morse oscillator whose exponent is from DFT's forces at ±0.06 Å, with one exponent for all of a carbon's H. It's rough for hydrogen-bonded groups."}, "known_errors": ["Against 27 measured bands of groups on oxides and nitrides, mostly as powders or films, r²SCAN+rVV10's wavenumbers (with anharmonicity for stretches of H, and otherwise harmonic) are a median 1.5% off, or 27 cm⁻¹, with 11 too high. 25 are within 6%, and the worst is 9% off. Of 24 differences of 20 cm⁻¹ or more between like bands, 19 have the right sign, and their median error is 60%. 2 more measured bands couldn't be matched with a calculated one. 1 hadn't finished, and couldn't turn the verdict. That missed our marks, which were a median of 2.5%, nine in ten within 6%, four signs in five, and differences to 50%.", "Intensities weren't checked on surfaces. In 21 measured bands of 8 small gases, r²SCAN+rVV10's are a median 18% off, and lie between 0.7 and 1.6 times the measured ones, which are themselves unsure by 10 to 20%.", "The former's intensities of over 10 km/mol changed by a median of under 1% (at most 87%).", "The former's intensities of over 10 km/mol changed by a median 3% (at most 25%).", "Wavenumbers are unscaled, and are for this one structure at rest, with its periodic images moving in phase. Overtones, Fermi resonances, line widths, temperature, other conformers and sites, and coupling to groups that are held are all left out."], "before_the_step": {"moving_atoms": "H₉O₉", "modes_given": "20 of 54", "bands": [{"assignment": "O–H stretch of OH on two Al", "at": "O121 O122 O124", "modes": 3, "harmonic_per_cm": {"r²SCAN+rVV10": 3865, "rev-vdW-DF2": 3732, "PBEsol": 3757}, "with_anharmonicity_per_cm": 3678, "harmonic_with_D_per_cm": 2813, "bond_Å": {"r²SCAN+rVV10": 0.957, "rev-vdW-DF2": 0.968, "PBEsol": 0.968}, "force_constant_eV_per_Å2": 51.1}, {"assignment": "O–H stretch of OH on two Al", "at": "O113 O114 O116 O118", "modes": 4, "harmonic_per_cm": {"r²SCAN+rVV10": 3806, "rev-vdW-DF2": 3672, "PBEsol": 3675}, "with_anharmonicity_per_cm": 3619, "harmonic_with_D_per_cm": 2769, "bond_Å": {"r²SCAN+rVV10": 0.961, "rev-vdW-DF2": 0.972, "PBEsol": 0.973}, "force_constant_eV_per_Å2": 49.2}, {"assignment": "O–H stretch of hydrogen-bonded OH on two Al", "at": "O128 O132", "modes": 2, "harmonic_per_cm": {"r²SCAN+rVV10": 3581, "rev-vdW-DF2": 3425, "PBEsol": 3400}, "range_per_cm": [3581, 3586], "with_anharmonicity_per_cm": 3372, "harmonic_with_D_per_cm": 2606, "normal_intensity_km_per_mol": {"r²SCAN+rVV10": 0.6, "rev-vdW-DF2": 0.5, "PBEsol": 0.6}, "bond_Å": {"r²SCAN+rVV10": 0.973, "rev-vdW-DF2": 0.986, "PBEsol": 0.989}, "force_constant_eV_per_Å2": 43.7, "hydrogen_bond": "2.08 Å from H to O"}, {"assignment": "bend of OH on two Al", "at": "O113 O114 O116 O118 O128 O132", "modes": 8, "harmonic_per_cm": {"r²SCAN+rVV10": 923, "rev-vdW-DF2": 908, "PBEsol": 902}, "range_per_cm": [876, 973], "by_field_per_cm": {"normal": 942, "in_plane": 922}, "harmonic_with_D_per_cm": 694}, {"assignment": "bend of OH on two Al", "at": "O122 O124", "coupling_percent": 7, "modes": 2, "harmonic_per_cm": {"r²SCAN+rVV10": 806, "rev-vdW-DF2": 790, "PBEsol": 778}, "range_per_cm": [804, 811], "harmonic_with_D_per_cm": 635}, {"assignment": "bend of OH on two Al", "at": "O114 O121 O124", "coupling_percent": 6, "modes": 1, "harmonic_per_cm": {"r²SCAN+rVV10": 755, "rev-vdW-DF2": 741, "PBEsol": 729}, "harmonic_with_D_per_cm": 604, "normal_intensity_km_per_mol": {"r²SCAN+rVV10": 1.8, "rev-vdW-DF2": 2.6, "PBEsol": 4.7}}], "strongest_left_out_for_their_coupling": ["bend of OH on two Al", "Al–O stretch of OH on two Al", "skeletal bend at OH on two Al", "symmetric Al–O stretch of OH on two Al"], "agreement": "rev-vdW-DF2's wavenumbers lie a mean 2.8% below r²SCAN+rVV10's, and it agrees on the order of 4 of 4 pairs of bands 20 to 200 cm⁻¹ apart. PBEsol's wavenumbers lie a mean 3.4% below r²SCAN+rVV10's, and it agrees on the order of 4 of 4 pairs of bands 20 to 200 cm⁻¹ apart.", "positions_Å": "O113 2.45 2.00 11.35; O114 1.55 6.67 11.35; O116 6.04 5.11 11.35; O118 -2.04 3.55 11.36; O121 0.62 4.21 11.31; O122 -0.28 8.88 11.31; O124 4.21 7.32 11.31; O128 3.17 4.65 11.37; O132 -0.42 1.54 11.37; H134 2.85 1.71 12.18; H135 1.95 6.38 12.18; H137 6.44 4.82 12.18; H139 -1.64 3.26 12.18; H141 0.79 4.47 12.22; H142 -0.11 9.14 12.22; H144 4.38 7.58 12.22; H148 0.33 2.16 11.39; H151 3.92 5.27 11.39"}, "after_the_step": {"moving_atoms": "Al₄HfH₈O₉I₃", "modes_given": "23 of 75", "bands": [{"assignment": "O–H stretch of OH on two Al", "at": "O113 O116 O118", "modes": 3, "harmonic_per_cm": {"r²SCAN+rVV10": 3781, "rev-vdW-DF2": 3642, "PBEsol": 3654}, "range_per_cm": [3769, 3799], "with_anharmonicity_per_cm": 3588, "harmonic_with_D_per_cm": 2753, "bond_Å": {"r²SCAN+rVV10": 0.962, "rev-vdW-DF2": 0.973, "PBEsol": 0.973}, "force_constant_eV_per_Å2": 49.0}, {"assignment": "O–H stretch of weakly hydrogen-bonded OH on two Al", "at": "O122 O124 O132", "modes": 3, "harmonic_per_cm": {"r²SCAN+rVV10": 3747, "rev-vdW-DF2": 3600, "PBEsol": 3591}, "range_per_cm": [3741, 3754], "with_anharmonicity_per_cm": 3544, "harmonic_with_D_per_cm": 2730, "bond_Å": {"r²SCAN+rVV10": 0.962, "rev-vdW-DF2": 0.974, "PBEsol": 0.975}, "force_constant_eV_per_Å2": 48.4, "hydrogen_bond": "2.81 Å from H to I"}, {"assignment": "O–H stretch of hydrogen-bonded OH on two Al and Hf", "at": "O121 O128", "modes": 2, "harmonic_per_cm": {"r²SCAN+rVV10": 3371, "rev-vdW-DF2": 3197, "PBEsol": 3152}, "range_per_cm": [3361, 3384], "with_anharmonicity_per_cm": 3141, "harmonic_with_D_per_cm": 2455, "bond_Å": {"r²SCAN+rVV10": 0.986, "rev-vdW-DF2": 1.0, "PBEsol": 1.004}, "force_constant_eV_per_Å2": 38.7, "hydrogen_bond": "2.02 Å from H to O"}, {"assignment": "bend of OH on two Al and Hf", "at": "O128", "modes": 1, "harmonic_per_cm": {"r²SCAN+rVV10": 1120, "rev-vdW-DF2": 1104, "PBEsol": 1092}, "harmonic_with_D_per_cm": 835}, {"assignment": "bend of OH on two Al and Hf", "at": "O121", "modes": 1, "harmonic_per_cm": {"r²SCAN+rVV10": 1083, "rev-vdW-DF2": 1074, "PBEsol": 1061}, "harmonic_with_D_per_cm": 807}, {"assignment": "bend of OH on two Al", "at": "O113 O116 O118 O124 O132", "share_percent": 69, "mixed_with": "bend of OH on two Al and Hf (25%)", "modes": 5, "harmonic_per_cm": {"r²SCAN+rVV10": 900, "rev-vdW-DF2": 880, "PBEsol": 870}, "range_per_cm": [868, 947], "harmonic_with_D_per_cm": 703}, {"assignment": "bend of OH on two Al", "at": "O116 O118 O122 O132", "share_percent": 68, "mixed_with": "bend of OH on two Al and Hf (22%)", "modes": 3, "harmonic_per_cm": {"r²SCAN+rVV10": 838, "rev-vdW-DF2": 821, "PBEsol": 810}, "range_per_cm": [834, 845]}, {"assignment": "Hf–O stretch of O on two Al and Hf", "at": "O114", "share_percent": 54, "mixed_with": "Al–O stretch of O on two Al and Hf (32%)", "modes": 1, "harmonic_per_cm": {"r²SCAN+rVV10": 771, "rev-vdW-DF2": 748, "PBEsol": 752}, "harmonic_with_D_per_cm": 769, "bond_Å": {"r²SCAN+rVV10": 1.951, "rev-vdW-DF2": 1.963, "PBEsol": 1.951}, "force_constant_eV_per_Å2": 16.9}, {"assignment": "Al–O stretch of OH on two Al", "at": "O113 O118 O124", "coupling_percent": 6, "modes": 3, "harmonic_per_cm": {"r²SCAN+rVV10": 689, "rev-vdW-DF2": 670, "PBEsol": 666}, "range_per_cm": [677, 698], "harmonic_with_D_per_cm": 661, "bond_Å": {"r²SCAN+rVV10": 1.806, "rev-vdW-DF2": 1.817, "PBEsol": 1.816}, "force_constant_eV_per_Å2": 11.6}, {"assignment": "Al–O stretch of OH on two Al and Hf", "at": "O128", "coupling_percent": 7, "modes": 1, "harmonic_per_cm": {"r²SCAN+rVV10": 632, "rev-vdW-DF2": 618, "PBEsol": 613}, "harmonic_with_D_per_cm": 595, "bond_Å": {"r²SCAN+rVV10": 1.861, "rev-vdW-DF2": 1.869, "PBEsol": 1.868}, "force_constant_eV_per_Å2": 6.8}], "strongest_left_out_for_their_coupling": ["Al–O stretch of OH on two Al", "bend of OH on two Al", "antisymmetric Al–O stretch of O on two Al and Hf", "Al–O stretch of OH on two Al and Hf", "skeletal bend at Al on six O", "skeletal bend at OH on two Al"], "agreement": "rev-vdW-DF2's wavenumbers lie a mean 2.7% below r²SCAN+rVV10's, and it agrees on the order of 10 of 10 pairs of bands 20 to 200 cm⁻¹ apart. PBEsol's wavenumbers lie a mean 3.4% below r²SCAN+rVV10's, and it agrees on the order of 10 of 10 pairs of bands 20 to 200 cm⁻¹ apart."}, "difference_spectrum": {"about": "r²SCAN+rVV10's harmonic spectrum of the moving groups alone, after the step less before, for a field along the normal, with Gaussian lines 20 cm⁻¹ wide at half height. These are its largest peaks above 1030 cm⁻¹ that come from the bands given, each as the km/mol of one line of the same height. A band that only shifts makes a loss beside a gain, though one of the two can be too low or too weak to be listed. Gases aren't included. Nor are any groups that were held, whose intensities can change by as much or more, as an adsorbate screens or turns them.", "peaks": [{"per_cm": 3865, "mostly": "O–H stretch of OH on two Al"}, {"per_cm": 3810, "mostly": "O–H stretch of OH on two Al"}, {"per_cm": 3752, "mostly": "O–H stretch of weakly hydrogen-bonded OH on two Al"}, {"per_cm": 3383, "mostly": "O–H stretch of hydrogen-bonded OH on two Al and Hf"}, {"per_cm": 3362, "mostly": "O–H stretch of hydrogen-bonded OH on two Al and Hf"}, {"per_cm": 1120, "mostly": "bend of OH on two Al and Hf"}, {"per_cm": 1083, "mostly": "bend of OH on two Al and Hf"}], "held_groups": "By PBEsol's forces in fields of ±0.1 V/Å, and with each bond as a local mode, the held bonds' stretches' summed normal intensity goes from 65 to 70 km/mol for 12 O–H."}, "run_times": ["r²SCAN+rVV10 relaxation in VASP, after a rough warm-up in PBEsol, 2 runs (154 to 157 atoms): 1,538 to 2,614 s each on 32 vCPUs (AMD EPYC).", "r²SCAN+rVV10 force constants and dipole derivatives by finite differences in VASP, after a rough warm-up in PBEsol, 12 runs (154 to 157 atoms): 2,465 to 8,191 s each on 32 vCPUs (AMD EPYC, Intel Xeon).", "rev-vdW-DF2 relaxation in VASP, after a rough warm-up in PBEsol, 2 runs (154 to 157 atoms): 1,733 to 1,937 s each on 16 vCPUs (AMD EPYC).", "rev-vdW-DF2 force constants and dipole derivatives by finite differences in VASP, after a rough warm-up in PBEsol, 10 runs (154 to 157 atoms): 1,138 to 8,532 s each on 16 vCPUs (AMD EPYC, Intel Xeon).", "PBEsol relaxation in VASP, after a rough warm-up in PBEsol, 2 runs (154 to 157 atoms): 1,087 to 1,108 s each on 16 vCPUs (AMD EPYC, Intel Xeon).", "PBEsol force constants and dipole derivatives by finite differences in VASP, after a rough warm-up in PBEsol, 10 runs (154 to 157 atoms): 1,126 to 5,412 s each on 16 vCPUs (AMD EPYC, Intel Xeon).", "PBEsol Born charges by perturbation theory in VASP, after a rough warm-up in PBEsol, 2 runs (154 to 157 atoms): 4,507 to 5,936 s each on 16 vCPUs (AMD EPYC).", "PBEsol forces in two fields along the normal in VASP, after a rough warm-up in PBEsol, 2 runs (154 to 157 atoms): 464 to 1,370 s each on 16 vCPUs (AMD EPYC)."]}